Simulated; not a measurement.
{"formula": "La3SiN4F", "space_group": "Pnma", "property": "band gap", "method": {"name": "HSE06, without phonons or spin–orbit coupling, but for the values that name the coupling", "program": "dft", "known_error": "In our tests on 150 semiconductors to which it gave 1 to 4 eV, HSE06 missed the measured gap by 0.3 eV on average, and was up to about 1 eV too narrow in ionic ones."}, "notes": ["Coordinates of k are in the reciprocal axes of the conventional cell."], "structure": {"cell": {"a": 9.936, "b": 7.739, "c": 6.9}, "sites": [["La", "4c", 0.0335, 0.25, 0.0861], ["La", "8d", 0.1624, 0.0253, 0.5995], ["Si", "4c", 0.3935, 0.25, 0.809], ["N", "4c", 0.2232, 0.25, 0.8731], ["N", "4c", 0.4925, 0.25, 0.0199], ["N", "8d", 0.0777, 0.5568, 0.1906], ["F", "4c", 0.2736, 0.25, 0.3378]], "relaxed_in": "r²SCAN", "starting_structure": "a calculated one from the Materials Project"}, "values": {"band_gap_eV": 3.03, "gap_type": "indirect", "valence_top_at": "zone-boundary point k = (0.5, 0, 0.5)", "conduction_bottom_at": "Γ", "least_direct_gap_eV": 3.14, "least_direct_gap_at": "Γ", "band_gap_with_spin_orbit_eV": 3.03}, "ground_state": {"method": "r²SCAN", "program": "dft", "energy_above_hull_meV_per_atom": 0, "band_gap_eV": 2.37, "magnetic_order": "none"}, "notes_on_the_results": {"notes": ["Spin–orbit coupling doesn't change the gap in r²SCAN on this structure, and so is taken not to change HSE06's."]}, "run_times": {"this_property": ["HSE06 single point with band energies (36 atoms, 24 k-points, bands at 2 k-points): 34 s on 32 vCPUs (AMD EPYC).", "r²SCAN+SOC single point with band energies (36 atoms, 24 k-points, with a search for the band edges over many further k-points): 58 s on 16 vCPUs (AMD EPYC).", "Together these used 34 vCPU-minutes.", "Of these, the runs added for a study of the band edges with spin–orbit coupling (methods run: r²SCAN+SOC) used 15 vCPU-minutes.", "A calculation may also rest on runs that weren't added for it."]}}